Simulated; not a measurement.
{"formula": "Hf6RhBi2", "space_group": "P-62m", "property": "Bader charges", "method": {"name": "r²SCAN, with Bader's analysis of the density", "program": "our DFT code", "known_error": "In our tests on over 100 crystals, our DFT code's and VASP's mean charges of an element differed by 0.01 e in the median, and by about 0.3 e at most, in perchlorates, where our DFT code's match a calculation with all the electrons."}, "notes": ["Sites are numbered by element in the order of the structure's list, and are given only where an element's atoms differ by 0.05 e or more.", "A Bader charge is not an oxidation state: in a salt it's usually smaller, and in an alloy it also counts how the atoms share the space.", "Our own script averages the atoms' charges, and gives any maximum of the density on a bond between two like atoms of a non-metal or metalloid to those atoms.", "Electrons between the atoms, as in an electride, count as an atom's unless the density has a maximum there.", "The values leave out spin–orbit coupling."], "values": {"mean_charges_e": {"Hf": 0.97, "Rh": -2.5, "Bi": -1.67}, "charges_of_unlike_sites_e": {"Hf1": 0.89, "Hf2": 1.06}, "mean_basin_volumes_Å3": {"Hf": 18.3, "Rh": 25.1, "Bi": 30.7}}, "structure": {"cell": {"a": 7.893, "c": 3.634}, "sites": [["Hf", "3f", 0.3949, 0, 0], ["Hf", "3g", 0.7558, 0, 0.5], ["Rh", "1a", 0, 0, 0], ["Bi", "2d", "1/3", "2/3", 0.5]], "relaxed_in": "r²SCAN", "starting_structure": "a calculated one from the Open Quantum Materials Database"}, "ground_state": {"method": "r²SCAN", "program": "our DFT code", "energy_above_hull_meV_per_atom": 0, "magnetic_order": "none"}, "run_times": {"this_property": ["Our DFT code, r²SCAN single point with Bader charges (9 atoms, 686 k-points): 71 s on 4 vCPUs (AMD EPYC)."]}}